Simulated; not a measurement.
{"formula": "Na3BaSr2Sb3", "space_group": "Amm2", "property": "lattice thermal conductivity", "of": {"temperature_K": 600}, "method": {"name": "the phonons' Boltzmann equation with three-phonon, four-phonon and isotope scattering, and wave-like tunnelling between branches, on forces from r²SCAN+rVV10", "program": "The DFT code, phono3py 4.13 and FourPhonon 1.3, with our own scripts for the force constants", "known_error": "In our test of r²SCAN near 300 K on 44 crystals that are bonded in three dimensions, it lay typically 13% above single crystals' measured values and 50% above polycrystals', and one in ten was off by a factor of 2."}, "notes": ["Ba and Sr are ordered here on sites with like surroundings, over which a real sample may mix them at random. The conductivity is the ordered model's. Scattering by disorder is left out, so the disordered alloy's may be several times lower, above all where it mixes unlike masses.", "The conductivity is a mean over directions, for the perfect lattice as it is at 0 K, whether or not that survives to this temperature.", "The force constants were fitted to the forces in 158 randomly displaced supercells, with Born charges found by perturbation theory with r²SCAN.", "The strongest bonds set the cubic forces' share, which says little of a loosely held atom.", "The carriers' medians are weighted by the heat that each mode carries, and that of the free path needn't be the product of the other two. These medians follow whichever modes still carry the heat, so more scattering can raise them.", "Branches are counted from the lowest at each wavevector.", "The phonons' mesh has 1,170 wavevectors, and a listed mode's share of the heat is that of all its equivalent wavevectors together. The modes nearest Γ also stand for the longer waves that the mesh misses, so their shares, and those of the lowest frequencies, depend on the mesh.", "Tunnelling between branches is in the conductivity, and is left out of the shares of the heat and of the medians.", "An element's sites are numbered in the order in which the structure lists them.", "Wavevectors q are in the reciprocal axes of the conventional cell.", "The values leave out spin–orbit coupling.", "The remaining notes are on the crystal's structure and ground state.", "The gap in r²SCAN+rVV10 is typically 20 to 30% too narrow, by our tests.", "With spin–orbit coupling a gap in r²SCAN+rVV10 is usually too narrow, so it needn't be nearer the real one than the gap without."], "values": {"conductivity_W_per_m_K": 1.1, "conductivity_by_axis_W_per_m_K": {"a": 1.3, "b": 1.0, "c": 1.0}, "isotopically_pure_conductivity_W_per_m_K": 1.1, "conductivity_in_100_nm_grains_W_per_m_K": 0.93, "conductivity_by_axis_within_one_100_nm_grain_W_per_m_K": {"a": 1.1, "b": 0.86, "c": 0.85}, "frequency_below_which_heat_is_carried_in_100_nm_grains_cm-1": {"50%": 46, "90%": 85}, "percent_of_heat_by_the_lowest_three_branches_in_100_nm_grains": 73, "lattice_thermal_diffusivity_mm2_per_s": 0.88, "isochoric_heat_capacity_MJ_per_m3_K": 1.26, "heat_carriers": {"median_free_path_nm": 13, "median_speed_km_per_s": 2.0, "median_lifetime_ps": 6.4, "percent_of_heat_capacity_that_carries_half_the_heat": 1.5}, "frequency_below_which_heat_is_carried_cm-1": {"50%": 43, "90%": 81}, "percent_of_heat_by_frequency_cm-1": {"0 to 20": 16, "20 to 30": 14, "30 to 40": 16, "40 to 50": 17, "50 to 60": 11, "60 to 70": 10, "70 to 80": 6, "80 to 90": 3, "90 to 100": 2, "over 100": 5}, "percent_of_heat_by_branch": {"1": 25, "2": 23, "3": 30, "4": 4, "5": 3, "6": 3, "7 to 27": 13}, "modes_that_carry_the_most_heat": [{"branch": 3, "at": "q = (1/13, 0, 0)", "equivalent_wavevectors": 2, "frequency_cm-1": 21, "speed_km_per_s": 3.9, "lifetime_ps": 26, "percent_of_heat": 2.0}, {"branch": 3, "at": "q = (0, 0, 1/9)", "equivalent_wavevectors": 2, "frequency_cm-1": 16, "speed_km_per_s": 3.5, "lifetime_ps": 38, "percent_of_heat": 1.9}, {"branch": 1, "at": "q = (1/13, 1/5, 1/9)", "equivalent_wavevectors": 8, "frequency_cm-1": 18, "speed_km_per_s": 2.1, "lifetime_ps": 29, "percent_of_heat": 1.8}, {"branch": 3, "at": "q = (1/13, 1/5, 1/9)", "equivalent_wavevectors": 8, "frequency_cm-1": 32, "speed_km_per_s": 3.7, "lifetime_ps": 8.0, "percent_of_heat": 1.6}, {"branch": 3, "at": "q = (0, 1/5, 1/9)", "equivalent_wavevectors": 4, "frequency_cm-1": 23, "speed_km_per_s": 3.5, "lifetime_ps": 17, "percent_of_heat": 1.5}, {"branch": 1, "at": "q = (1/13, 0, 1/9)", "equivalent_wavevectors": 4, "frequency_cm-1": 15, "speed_km_per_s": 2.1, "lifetime_ps": 42, "percent_of_heat": 1.5}, {"branch": 3, "at": "q = (0, 1/5, 0)", "equivalent_wavevectors": 2, "frequency_cm-1": 17, "speed_km_per_s": 3.6, "lifetime_ps": 26, "percent_of_heat": 1.5}, {"branch": 3, "at": "q = (1/13, 1/5, 0)", "equivalent_wavevectors": 4, "frequency_cm-1": 28, "speed_km_per_s": 3.9, "lifetime_ps": 12, "percent_of_heat": 1.4}], "heat_capacity_weighted_anharmonic_linewidth_percent_of_frequency": 3.3, "that_linewidth_without_four_phonon_scattering_percent": 2.2, "cubic_forces_at_classical_thermal_displacements_percent_of_harmonic": 28, "four_phonon_percent_of_heat_carrying_phonons_scattering": 13, "tunnelling_percent_of_conductivity": 11}, "structure": {"cell": {"a": 4.913, "b": 14.52, "c": 8.222}, "sites": [["Na", "2a", 0, 0, 0], ["Na", "4d", 0, 0.1205, 0.3606], ["Ba", "2b", 0.5, 0, 0.6646], ["Sr", "4e", 0.5, 0.2083, 0.0353], ["Sb", "2b", 0.5, 0, 0.2338], ["Sb", "4d", 0, 0.1714, 0.7443]], "relaxed_in": "r²SCAN+rVV10", "starting_structure": "a calculated one from the Open Quantum Materials Database"}, "ground_state": {"method": "r²SCAN+rVV10", "program": "dft", "energy_above_hull_meV_per_atom": 1, "magnetic_order": "none"}, "notes_on_the_results": {"notes": ["The conductivity would be 16% higher without four-phonon scattering, and unchanged in the relaxation-time approximation.", "Our own correction for the longest sound waves, which phono3py's mesh samples poorly, gives 8% of the conductivity.", "The grains' walls are taken to scatter every phonon. The conductivity in grains includes 0.13 W/(m K) of tunnelling, which was calculated again with the walls' scattering added to the modes' widths. The values by axis within one grain include tunnelling.", "Tunnelling isn't calculated again for the mean values without four-phonon scattering and with one isotope of each element, but is held at 0.13 W/(m K).", "By the fitted force constants, the lowest optical mode at Γ is 74 cm⁻¹, moving the atoms mostly along c, with 58% of its kinetic energy on Ba, 29% on Sr and 11% on Sb; and the lowest mode of the waves that double the cell, at q = (0, 1/2, 1/2), is 40 cm⁻¹, with 38% of its kinetic energy on Ba, 38% on Sb (24% on Sb2 and 14% on Sb1) and 19% on Sr. A mode can be low because its atoms are heavy, so these shares needn't show which atom is held most loosely.", "A separate calculation of its harmonic spectrum, by frozen waves, found no imaginary mode at its own wavevectors."]}, "run_times": {"this_property": ["Drawing of randomly displaced supercells: 2 s on 4 vCPUs (AMD EPYC).", "r²SCAN+rVV10 single point, 144 runs: from 5 s (27 atoms, 2×2×2 k-mesh) to 48 s (45 atoms, 8 k-points) on 16 vCPUs, summing to 39 min.", "r²SCAN+rVV10 single point, 18 runs (36 atoms, 4 k-points): 32 to 47 s each on 4 vCPUs (Intel Xeon), summing to 12 min.", "r²SCAN DFPT permittivity and Born charges with their ground state (9 atoms, 96 k-points, 324-point k-mesh for the density and further k-points of its own for the field's response): 2.4 min on 16 vCPUs (Intel Xeon).", "phono3py and FourPhonon, phonon Boltzmann transport with three-phonon scattering and randomly sampled four-phonon processes, after a fit of force constants to given forces (9 atoms, 1,170 three-phonon q-points): 3.8 min on 16 vCPUs (AMD EPYC).", "Together these used 13 vCPU-hours."]}}